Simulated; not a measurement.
{"subject": "Diffusion of Re along the coincidence interface of Mo(110) with Si-terminated 3C-SiC(111)", "series": ["Solutes and the host's own atoms diffusing along the coincidence interface of Mo(110) with Si-terminated 3C-SiC(111), in which the moving element changes", "Diffusion of Re along interfaces of Mo (bcc), in which the liner or cap changes"], "method": "Plane-wave PAW r²SCAN, at a cutoff of 450 eV, with no spin–orbit coupling, zero-point energy, tunnelling or entropy. The periodic cell has 150 sites and one defect, 8.2 Å from its images. Its size is fixed, as are the atoms at its second interface, 13.0 Å away through the Mo and 10.1 Å on the other side. The perfect crystal's cell has 128 sites, and meshes that are about as dense. A learned potential proposed the defect's forms and the hops between them, some of several atoms at once, from 4.5 Å into the Mo, where heights are negative, to 1.0 Å beyond the interface. The guest wasn't tried on the sites of the SiC or inside that, where it may lie lower. An optimiser of ours then relaxed on r²SCAN's forces the forms that might be lowest, and the forms and saddles of the lowest routes, aiming at 0.03 eV/Å, on 5 k-points and with a Gaussian smearing of 0.25 eV. Those runs had no spin. It passed by those of the host's hops that the potential, corrected by the case's DFT results, put about 0.3 eV or more under their route's top. Hops in which atoms pass from site to site in a ring round the cell were left out. Each relaxed hop was traced from end to end, in steps that move no atom by more than about 1 Å, so a short one may have no points but its ends and its top. No frequencies were calculated. Each energy is a single point on 30 k-points, with a search for lower electronic states, extrapolated from a smearing of 0.15 eV. There the program solves a few k-points and interpolates to the rest, and the search's trials take a coarser mesh. The other methods are such single points on r²SCAN's deciding structures, on 30 k-points, scaled to their own volume of Mo: PBEsol (390 eV, lengths × 0.9932) and RPBE (390 eV, lengths × 1.008). Lengths, charges and moments are r²SCAN's. A route is a chain of hops that carries Re on without end, at least partly along the named direction, and its migration barrier is its highest point over that defect's lowest form. A guest and its vacancy or extra atom travel together, within about half the cell's width, so routes on which they part are left out. Each activation energy counts from the lowest state in its own cell, so where the interface binds the mover it can have a higher one than the crystal and still carry more. An activation energy adds the cost of forming that defect from the lowest state of Re in the same cell, with the host's atoms taken from or given to the perfect crystal.", "known_errors": "In random cases without a gap, a second search, twice as hard and on another potential, changed the easiest direction's value by 0.03 eV on average (2% of the mean value), and by over 0.1 eV in 4 of 32, and the other direction's by 0.02 eV on average (1% of the mean value), and by over 0.1 eV in 3 of 32. In tests, mostly of metals' grain boundaries, a new search in a cell of about twice the area changed the easiest direction's value by 0.15 eV on average (8% of the mean value), and by over 0.1 eV in 7 of 12, and the other direction's by 0.13 eV on average (6% of the mean value), and by over 0.1 eV in 3 of 11. One ordered boundary or interface at 0 K isn't a real one, which is more disordered and has many routes.", "lab_check": "This sort missed its lab check, of activation energies along wires' interfaces. Differences between liners or caps were off by 0.39 eV, or 128% of their measured size. Real liners and caps are often amorphous, and ours are crystals.", "clean_interface": {"method": "r²SCAN", "surface_cells_of_wire_and_partner": [6, 5], "angle_between_their_shortest_lattice_vectors_deg": 19.5, "wire_strain_percent": 0, "partner_principal_strains_percent": [2.3, 0.2], "wire_thickness_A": 13.0, "partner_thickness_A": 10.2, "wire_atoms_in_a_full_layer": 12, "wire_atoms_added_at_the_interface": -2, "wires_outer_layers": [{"atoms": 10, "spacing_from_the_partners_first_layer_A": 1.9}], "pairs_across_the_interface": {"Mo-C": {"shortest_A": 2.52, "within_2.76_A": {"pairs_per_nm2": 11.9, "mean_A": 2.53}}, "Mo-Si": {"shortest_A": 2.52, "within_3.18_A": {"pairs_per_nm2": 35.6, "mean_A": 2.62}}}, "work_of_separation_J_m2": 4.15, "parted_face": "The faces keep the interface's own arrangement or number of atoms, so they aren't both perfect.", "work_of_adhesion_against_a_perfect_face_J_m2": 3.71, "work_of_parting_one_layer_within_the_wire_J_m2": 5.89, "found_by": "learned potentials' searches over translations and the number of the wire's atoms, with the lowest forms relaxed in r²SCAN. The orientation and termination were chosen, and the interface was kept sharp."}, "doubts": ["Some of these results are doubtful; see the notes after them."], "in_the_perfect_crystal": [{"defect": "Re on a site", "searched": {"PET-MAD": {"starts": 5, "forms": 1}, "r²SCAN": {"forms": 1}}, "forms": [{"form": "A", "Re": {"neighbours_A": {"Mo": [2.72, 2.72, 2.72, 2.72, 2.72, 2.73, 2.73, 2.73, 3.14, 3.14, 3.14, 3.14, 3.14, 3.14]}, "next_atom_beyond_those_A": 4.45, "Voronoi_volume_A3": 15.6, "from_the_nearest_Mo_site_A": 0.0, "Bader_charge_e": -0.83}, "over_the_lowest_form_eV": {"r²SCAN": 0.0}}], "lowest_form_over_the_lowest_state_of_Re_here_eV": {"r²SCAN": 0.0, "PBEsol": 0.0, "RPBE": 0.0}}, {"defect": "Re in place of Mo, with one Mo vacancy", "searched": {"PET-MAD": {"starts": 25, "forms": 7, "paths": 17}, "r²SCAN": {"forms": 2, "paths": 1}}, "forms": [{"form": "A", "Re": {"neighbours_A": {"Mo": [2.69, 2.69, 2.69, 2.69, 2.75, 2.75, 2.75, 2.75, 3.14, 3.14, 3.14, 3.14, 3.18]}, "next_atom_beyond_those_A": 4.4, "Voronoi_volume_A3": 15.8, "from_the_nearest_Mo_site_A": 0.04, "Bader_charge_e": -0.88}, "emptiest_Mo_site_before_it_was_emptied": {"neighbours_A": {"Mo": [2.73, 2.73, 2.73, 2.73, 2.73, 2.73, 2.73, 2.73, 3.15, 3.15, 3.15, 3.15, 3.15, 3.15]}, "next_atom_beyond_those_A": 4.46, "Voronoi_volume_A3": 15.6}, "nearest_atom_to_that_site_now_A": 2.7, "Re_to_that_A": 3.11, "over_the_lowest_form_eV": {"r²SCAN": 0.0}}, {"form": "B", "Re": {"neighbours_A": {"Mo": [2.69, 2.7, 2.7, 2.7, 2.72, 2.72, 2.72, 3.13, 3.13, 3.13, 3.14, 3.14, 3.14]}, "next_atom_beyond_those_A": 4.44, "Voronoi_volume_A3": 16.9, "from_the_nearest_Mo_site_A": 0.01, "Bader_charge_e": -0.75}, "emptiest_Mo_site_before_it_was_emptied": {"neighbours_A": {"Mo": [2.73, 2.73, 2.73, 2.73, 2.73, 2.73, 2.73, 2.73, 3.15, 3.15, 3.15, 3.15, 3.15, 3.15]}, "next_atom_beyond_those_A": 4.46, "Voronoi_volume_A3": 15.6}, "nearest_atom_to_that_site_now_A": 2.7, "Re_to_that_A": 2.74, "over_the_lowest_form_eV": {"r²SCAN": 0.05}}], "lowest_form_over_the_lowest_state_of_Re_here_eV": {"r²SCAN": 2.89, "PBEsol": 2.83, "RPBE": 2.61}, "main_hops": [{"hop": 1, "between_forms": ["B", "B"], "atoms_that_move_A": [["Re", 2.75]], "Re_at_the_top": {"neighbours_A": {"Mo": [2.65, 2.65, 2.65, 2.65, 2.65, 2.65]}, "next_atom_beyond_those_A": 3.36, "Voronoi_volume_A3": 19.1, "Bader_charge_e": -0.56}, "top_over_its_two_ends_eV": {"r²SCAN": [1.63, 1.63]}, "top_over_the_lowest_form_eV": {"r²SCAN": 1.68}}], "lowest_route_in_any_direction": {"hops_in_a_repeat": 5, "repeat_A": 2.74, "highest_hop": 1, "migration_barrier_eV": {"r²SCAN": 1.68, "PBEsol": 1.49, "RPBE": 1.44}}}, {"defect": "Re as an interstitial, or on a site beside an interstitial Mo atom", "not_calculated": "The learned potential put this defect's forms, and any routes that it found, over 1 eV above another's."}], "at_the_interface": [{"defect": "Re on a site", "searched": {"PET-MAD": {"starts": 27, "forms": 11}, "r²SCAN": {"forms": 6}}, "forms": [{"form": "A", "Re": {"height_A": -3.16, "neighbours_A": {"Mo": [2.59, 2.65, 2.66, 2.74, 2.74, 2.76, 2.78, 2.88, 3.07, 3.1, 3.14, 3.17, 3.2]}, "next_atom_beyond_those_A": 4.14, "Voronoi_volume_A3": 15.7, "from_the_nearest_Mo_site_A": 0.01, "Bader_charge_e": -0.8}, "over_the_lowest_form_eV": {"r²SCAN": 0.0}}, {"form": "B", "Re": {"height_A": -3.26, "neighbours_A": {"Mo": [2.46, 2.65, 2.66, 2.68, 2.7, 2.76, 2.76, 3.06, 3.14, 3.18, 3.18, 3.29]}, "next_atom_beyond_those_A": 3.67, "Voronoi_volume_A3": 16.0, "from_the_nearest_Mo_site_A": 0.06, "Bader_charge_e": -0.76}, "over_the_lowest_form_eV": {"r²SCAN": 0.01}}, {"form": "C", "Re": {"height_A": -3.16, "neighbours_A": {"Mo": [2.6, 2.67, 2.68, 2.73, 2.76, 2.78, 2.84, 2.89, 2.97, 2.99, 3.14, 3.2, 3.2]}, "next_atom_beyond_those_A": 4.17, "Voronoi_volume_A3": 15.8, "from_the_nearest_Mo_site_A": 0.02, "Bader_charge_e": -0.79}, "over_the_lowest_form_eV": {"r²SCAN": 0.02}}], "lowest_form_over_the_lowest_state_of_Re_here_eV": {"r²SCAN": 0.0, "PBEsol": 0.0, "RPBE": 0.0}}, {"defect": "Re in place of Mo, with one Mo vacancy", "searched": {"PET-MAD": {"starts": 249, "forms": 236, "paths": 824}, "r²SCAN": {"forms": 32, "paths": 13, "further_tops_looked_at": 30}}, "forms": [{"form": "A", "Re": {"height_A": -3.2, "neighbours_A": {"Mo": [2.62, 2.66, 2.68, 2.71, 2.71, 2.73, 2.8, 2.81, 3.04, 3.09, 3.14, 3.19]}, "next_atom_beyond_those_A": 4.12, "Voronoi_volume_A3": 15.9, "from_the_nearest_Mo_site_A": 0.11, "Bader_charge_e": -0.86}, "emptiest_Mo_site_before_it_was_emptied": {"height_A": -0.94, "neighbours_A": {"Mo": [2.45, 2.75, 3.0, 3.02, 3.05], "Si": [2.52, 2.62, 2.75], "C": [2.53]}, "next_atom_beyond_those_A": 3.13, "Voronoi_volume_A3": 16.7}, "nearest_atom_to_that_site_now_A": 2.19, "Re_to_that_A": 3.09, "over_the_lowest_form_eV": {"r²SCAN": 0.0}}, {"form": "B", "Re": {"height_A": -3.15, "neighbours_A": {"Mo": [2.64, 2.64, 2.68, 2.7, 2.74, 2.75, 2.78, 2.84, 2.99, 3.11, 3.14, 3.2, 3.2]}, "next_atom_beyond_those_A": 3.93, "Voronoi_volume_A3": 15.7, "from_the_nearest_Mo_site_A": 0.06, "Bader_charge_e": -0.76}, "emptiest_Mo_site_before_it_was_emptied": {"height_A": -0.94, "neighbours_A": {"Mo": [2.45, 2.75, 3.0, 3.02, 3.05], "Si": [2.52, 2.62, 2.75], "C": [2.53]}, "next_atom_beyond_those_A": 3.13, "Voronoi_volume_A3": 16.7}, "nearest_atom_to_that_site_now_A": 2.21, "Re_to_that_A": 5.4, "over_the_lowest_form_eV": {"r²SCAN": 0.02}}, {"form": "C", "Re": {"height_A": -3.17, "neighbours_A": {"Mo": [2.56, 2.65, 2.65, 2.73, 2.74, 2.76, 2.77, 2.9, 3.07, 3.14, 3.14, 3.17, 3.2]}, "next_atom_beyond_those_A": 4.1, "Voronoi_volume_A3": 15.7, "from_the_nearest_Mo_site_A": 0.05, "Bader_charge_e": -0.8}, "emptiest_Mo_site_before_it_was_emptied": {"height_A": -0.94, "neighbours_A": {"Mo": [2.45, 2.75, 3.0, 3.02, 3.05], "Si": [2.52, 2.62, 2.75], "C": [2.53]}, "next_atom_beyond_those_A": 3.13, "Voronoi_volume_A3": 16.7}, "nearest_atom_to_that_site_now_A": 2.21, "Re_to_that_A": 5.44, "over_the_lowest_form_eV": {"r²SCAN": 0.04}}, {"form": "D", "Re": {"height_A": -3.14, "neighbours_A": {"Mo": [2.55, 2.72, 2.72, 2.73, 2.77, 2.77, 2.79, 2.88, 3.0, 3.07, 3.13, 3.14, 3.2]}, "next_atom_beyond_those_A": 4.18, "Voronoi_volume_A3": 15.8, "from_the_nearest_Mo_site_A": 0.12, "Bader_charge_e": -0.77}, "emptiest_Mo_site_before_it_was_emptied": {"height_A": -0.94, "neighbours_A": {"Mo": [2.46, 2.75, 2.91, 3.08, 3.08], "C": [2.53], "Si": [2.56, 2.59, 2.7]}, "next_atom_beyond_those_A": 3.13, "Voronoi_volume_A3": 16.5}, "nearest_atom_to_that_site_now_A": 2.23, "Re_to_that_A": 4.0, "over_the_lowest_form_eV": {"r²SCAN": 0.34}}, {"form": "E", "Re": {"height_A": -3.22, "neighbours_A": {"Mo": [2.48, 2.66, 2.68, 2.69, 2.72, 2.73, 2.85, 3.03, 3.04, 3.06, 3.07, 3.2]}, "next_atom_beyond_those_A": 4.02, "Voronoi_volume_A3": 15.8, "from_the_nearest_Mo_site_A": 0.2, "Bader_charge_e": -0.83}, "emptiest_Mo_site_before_it_was_emptied": {"height_A": -0.97, "neighbours_A": {"Mo": [2.5, 2.96, 2.99, 3.0, 3.05, 3.09, 3.16, 3.18, 3.19, 3.21], "C": [2.54], "Si": [2.55, 2.62, 2.72]}, "next_atom_beyond_those_A": 3.91, "Voronoi_volume_A3": 16.4}, "nearest_atom_to_that_site_now_A": 2.2, "Re_to_that_A": 3.23, "over_the_lowest_form_eV": {"r²SCAN": 0.47}}], "lowest_form_over_the_lowest_state_of_Re_here_eV": {"r²SCAN": 1.0, "PBEsol": 1.12, "RPBE": 0.95}, "main_hops": [{"hop": 1, "between_forms": ["D", "E"], "atoms_that_move_A": [["Re", 2.82], ["Mo", 2.24], ["Mo", 2.16]], "Re_at_the_top": {"height_A": -3.07, "neighbours_A": {"Mo": [2.45, 2.54, 2.65, 2.66, 2.74, 2.77]}, "next_atom_beyond_those_A": 3.05, "Voronoi_volume_A3": 18.1, "Bader_charge_e": -0.56}, "top_over_its_two_ends_eV": {"r²SCAN": [2.17, 2.05]}, "top_over_the_lowest_form_eV": {"r²SCAN": 2.51}}], "lowest_route_along_[-111]": {"hops_in_a_repeat": 19, "repeat_A": {"[-111]": 2.73, "[1-12]": 7.72}, "highest_hop": 1, "migration_barrier_eV": {"r²SCAN": 2.51, "PBEsol": 2.21, "RPBE": 2.17}}, "lowest_route_along_[1-12]": {"hops_in_a_repeat": 19, "repeat_A": {"[-111]": 2.73, "[1-12]": 7.72}, "highest_hop": 1, "migration_barrier_eV": {"r²SCAN": 2.51, "PBEsol": 2.21, "RPBE": 2.17}}}, {"defect": "Re as an interstitial, or on a site beside an interstitial Mo atom", "searched": {"PET-MAD": {"starts": 270, "forms": 126, "paths": 1292}, "r²SCAN": {"forms": 25, "paths": 21, "further_tops_looked_at": 38}}, "forms": [{"form": "A", "Re": {"height_A": -1.4, "neighbours_A": {"Si": [2.4], "Mo": [2.5, 2.53, 2.55, 2.56, 2.58]}, "next_atom_beyond_those_A": 2.84, "Voronoi_volume_A3": 15.0, "from_the_nearest_Mo_site_A": 1.48, "Bader_charge_e": -0.77}, "host_atoms_well_off_their_sites": 1, "over_the_lowest_form_eV": {"r²SCAN": 0.0}}, {"form": "B", "Re": {"height_A": -1.35, "neighbours_A": {"Si": [2.44], "Mo": [2.54, 2.55, 2.58, 2.66, 2.76, 2.95, 3.02]}, "next_atom_beyond_those_A": 3.13, "Voronoi_volume_A3": 16.4, "from_the_nearest_Mo_site_A": 1.18, "Bader_charge_e": -0.7}, "Mo_atom_farthest_off_a_site": {"height_A": -1.24, "neighbours_A": {"Si": [2.59, 3.02, 3.21], "Mo": [2.59, 2.66, 2.68, 2.71, 2.76, 2.8, 3.04, 3.08, 3.18]}, "next_atom_beyond_those_A": 3.29, "Voronoi_volume_A3": 15.8, "from_the_nearest_Mo_site_A": 1.55}, "Re_to_that_A": 5.28, "host_atoms_well_off_their_sites": 6, "over_the_lowest_form_eV": {"r²SCAN": 0.7}}, {"form": "C", "Re": {"height_A": -0.9, "neighbours_A": {"C": [2.53], "Si": [2.57, 2.6, 2.67], "Mo": [2.65, 2.68, 2.75, 2.87, 2.96, 3.09, 3.09, 3.23, 3.23]}, "next_atom_beyond_those_A": 3.76, "Voronoi_volume_A3": 15.7, "from_the_nearest_Mo_site_A": 0.05, "Bader_charge_e": -0.52}, "Mo_atom_farthest_off_a_site": {"height_A": -1.23, "neighbours_A": {"Mo": [2.52, 2.61, 2.68, 2.68, 2.7, 2.88, 3.0, 3.07], "Si": [2.53, 3.08, 3.11]}, "next_atom_beyond_those_A": 3.23, "Voronoi_volume_A3": 15.9, "from_the_nearest_Mo_site_A": 1.67}, "Re_to_that_A": 5.45, "host_atoms_well_off_their_sites": 4, "over_the_lowest_form_eV": {"r²SCAN": 0.94}}], "lowest_form_over_the_lowest_state_of_Re_here_eV": {"r²SCAN": 1.6, "PBEsol": 1.78, "RPBE": 1.52}, "main_hops": [{"hop": 1, "between_forms": ["B", "one that isn't listed"], "atoms_that_move_A": [["Mo", 1.76], ["Mo", 1.4], ["Mo", 1.38], ["Mo", 1.25], ["Mo", 0.98]], "Mo_at_the_top": {"height_A": -1.03, "neighbours_A": {"Mo": [2.42, 2.64, 2.71, 2.78, 2.8, 3.07], "Si": [2.57, 2.67], "C": [2.76]}, "next_atom_beyond_those_A": 3.13, "Voronoi_volume_A3": 16.0, "Bader_charge_e": 0.15}, "top_over_the_lowest_form_eV": {"r²SCAN": 1.49}}, {"hop": 2, "between_forms": ["C", "B"], "atoms_that_move_A": [["Mo", 1.44], ["Mo", 1.44], ["Re", 1.2]], "Re_at_the_top": {"height_A": -1.08, "neighbours_A": {"Si": [2.46, 2.94, 2.95], "Mo": [2.54, 2.77, 2.78, 2.79, 2.81, 2.84, 2.88, 3.0], "C": [2.78]}, "next_atom_beyond_those_A": 3.45, "Voronoi_volume_A3": 15.5, "Bader_charge_e": -0.62}, "top_over_its_two_ends_eV": {"r²SCAN": [0.62, 0.85]}, "top_over_the_lowest_form_eV": {"r²SCAN": 1.55}}], "lowest_route_along_[-111]": {"hops_in_a_repeat": 16, "repeat_A": {"[-111]": 8.18, "[1-12]": 7.72}, "highest_hop": 2}, "lowest_route_along_[1-12]": {"hops_in_a_repeat": 16, "repeat_A": {"[-111]": 8.18, "[1-12]": 7.72}, "highest_hop": 2}}], "result": {"in the perfect crystal": {"carried_in_r²SCAN_by": "Re in place of Mo, with one Mo vacancy", "activation_energy_eV": {"r²SCAN": 4.57, "PBEsol": 4.31, "RPBE": 4.05}}, "along [-111]": {"carried_in_r²SCAN_by": "Re as an interstitial, or on a site beside an interstitial Mo atom", "activation_energy_eV": {"r²SCAN": 3.15, "PBEsol": 3.33, "RPBE": 2.92}}, "along [1-12]": {"carried_in_r²SCAN_by": "Re as an interstitial, or on a site beside an interstitial Mo atom"}, "segregation_energy_eV_negative_if_bound": {"r²SCAN": -0.2, "PBEsol": -0.2, "RPBE": -0.2}, "easiest_top_over_the_lowest_state_in_the_perfect_crystal_eV": {"r²SCAN": 2.95, "PBEsol": 3.13, "RPBE": 2.72}, "with_the_segregation_energy_counted": {"about": "That difference plus the segregation energy is the change in the activation energy of the flux of Re, while it's dilute and in equilibrium with the perfect crystal. A strongly bound one soon fills its sites, and then gains less."}, "log10_rates": {"about": "The common logarithm of (kT/h) exp(−E/kT), per second, with that activation energy as E. The prefactor is assumed, and entropies and correlation are left out, so it may be off by a few powers of ten.", "at_100_C": {"perfect crystal": {"r²SCAN": -48.8, "PBEsol": -45.3, "RPBE": -41.8, "spread": 7.0}}, "at_400_C": {"perfect crystal": {"r²SCAN": -21.1, "PBEsol": -19.1, "RPBE": -17.2, "spread": 3.9}}}}, "structures": {"of": "Re as an interstitial, or on a site beside an interstitial Mo atom, at the interface, relaxed in r²SCAN", "cell_A": [[-2.7286, 7.7175, 0.0], [-10.9142, 0.0, 0.0], [0.1092, -0.5503, 23.1472]], "interface_at_z_A": 11.57, "symbols": "Si Si Si Si Si Si Si Si Si Si C C C C C C C C C C Mo Mo Mo Mo Mo Mo Mo Mo Mo Mo Mo Mo Si Si Si Si Si Si Si Si Si Si C C C C C C C C C C Si Si Si Si Si Si Si Si Si Si C C C C C C C C C C Si Si Si Si Si Si Si Si Si Si C C C C C C C C C C Mo Mo Mo Mo Mo Mo Mo Mo Mo Mo Mo Mo Mo Mo Mo Mo Mo Mo Mo Mo Mo Mo Mo Mo Mo Mo Mo Mo Mo Mo Mo Mo Mo Mo Mo Mo Mo Mo Mo Mo Mo Mo Mo Mo Mo Mo Mo Mo Mo Mo Mo Mo Mo Mo Mo Mo Mo Mo Re", "lowest_form_A": [[2.73, -4.57, 20.08], [2.73, -1.49, 20.02], [5.46, -6.15, 20.09], [5.44, -3.02, 20.08], [8.15, -7.68, 20.03], [8.19, -4.57, 20.08], [8.18, -1.49, 20.02], [10.92, -6.15, 20.09], [10.9, -3.02, 20.08], [2.69, -7.68, 20.03], [3.64, -3.02, 20.58], [6.36, -7.69, 20.55], [6.38, -4.57, 20.77], [6.39, -1.48, 20.67], [9.07, -6.13, 20.8], [9.09, -3.02, 20.58], [11.82, -7.69, 20.55], [11.84, -4.57, 20.77], [0.93, -1.48, 20.67], [3.62, -6.13, 20.8], [1.3, -2.69, 22.59], [3.32, -7.82, 22.62], [2.3, -5.28, 22.69], [4.06, -2.7, 22.7], [6.01, -7.83, 22.69], [5.06, -5.27, 22.64], [6.76, -2.69, 22.59], [8.78, -7.82, 22.62], [7.76, -5.28, 22.69], [9.51, -2.7, 22.7], [11.47, -7.83, 22.69], [10.52, -5.27, 22.64], [2.77, -7.72, 12.6], [2.71, -4.64, 12.55], [2.7, -1.6, 12.58], [5.47, -6.21, 12.58], [5.47, -3.09, 12.56], [8.22, -7.71, 12.58], [8.14, -4.65, 12.58], [8.19, -1.52, 12.58], [10.93, -6.19, 12.59], [10.88, -3.1, 12.51], [3.66, -6.17, 13.16], [3.64, -3.12, 13.19], [6.37, -7.76, 13.16], [6.36, -4.65, 13.23], [6.39, -1.54, 13.22], [9.11, -6.17, 13.2], [9.08, -3.09, 13.16], [11.86, -7.71, 13.2], [11.82, -4.64, 13.18], [0.91, -1.56, 13.19], [0.91, -1.54, 15.07], [3.64, -6.16, 15.07], [3.64, -3.09, 15.07], [6.38, -7.73, 15.06], [6.37, -4.64, 15.09], [6.38, -1.53, 15.09], [9.1, -6.16, 15.08], [9.09, -3.08, 15.06], [11.84, -7.7, 15.08], [11.82, -4.62, 15.06], [4.56, -7.7, 15.65], [4.55, -4.62, 15.69], [4.56, -1.54, 15.67], [7.28, -6.18, 15.68], [7.29, -3.09, 15.67], [10.02, -7.69, 15.68], [10.01, -4.61, 15.67], [10.01, -1.54, 15.67], [12.74, -6.15, 15.67], [1.82, -3.08, 15.67], [1.82, -3.06, 17.56], [4.55, -7.69, 17.55], [4.54, -4.6, 17.58], [4.55, -1.53, 17.57], [7.27, -6.16, 17.57], [7.28, -3.07, 17.56], [10.01, -7.69, 17.56], [10.0, -4.6, 17.58], [10.01, -1.52, 17.56], [12.73, -6.14, 17.57], [2.73, -1.52, 18.12], [5.45, -6.13, 18.19], [5.48, -3.06, 18.18], [8.21, -7.69, 18.16], [8.18, -4.62, 18.18], [8.18, -1.52, 18.13], [10.91, -6.13, 18.18], [10.93, -3.06, 18.18], [2.75, -7.68, 18.15], [2.72, -4.61, 18.18], [11.27, -3.41, 1.7], [10.39, -0.83, 1.71], [12.22, -5.97, 1.67], [3.08, -3.42, 1.66], [2.17, -0.85, 1.7], [4.02, -5.99, 1.7], [5.81, -3.41, 1.69], [4.93, -0.83, 1.7], [6.76, -5.97, 1.67], [8.54, -3.42, 1.66], [7.63, -0.85, 1.7], [9.48, -5.99, 1.7], [10.36, -4.68, 3.89], [9.45, -2.1, 3.91], [11.27, -7.26, 3.92], [2.17, -4.69, 3.9], [1.27, -2.11, 3.9], [3.08, -7.26, 3.9], [4.9, -4.69, 3.88], [3.99, -2.1, 3.89], [5.81, -7.26, 3.91], [7.63, -4.68, 3.89], [6.73, -2.11, 3.88], [8.53, -7.25, 3.89], [9.42, -5.94, 6.12], [8.54, -3.38, 6.1], [7.62, -0.78, 6.08], [12.17, -5.95, 6.12], [11.24, -3.39, 6.12], [10.34, -0.82, 6.12], [3.96, -5.98, 6.11], [3.08, -3.39, 6.08], [2.15, -0.8, 6.1], [6.7, -5.95, 6.1], [5.79, -3.39, 6.07], [4.88, -0.8, 6.1], [8.43, -7.18, 8.36], [7.61, -4.59, 8.29], [6.75, -2.05, 8.18], [11.18, -7.18, 8.38], [10.31, -4.65, 8.35], [9.46, -2.02, 8.42], [3.02, -7.27, 8.42], [2.18, -4.69, 8.33], [1.26, -2.16, 8.32], [5.72, -7.2, 8.37], [4.82, -4.68, 8.25], [3.96, -2.06, 8.27], [8.95, -3.21, 10.6], [3.14, -3.15, 10.47], [6.76, -0.97, 10.5], [0.71, -1.48, 10.61], [6.66, -8.16, 10.61], [12.06, -7.74, 10.67], [9.29, -6.02, 10.57], [3.75, -6.09, 10.58], [6.69, -5.52, 10.46], [11.75, -4.65, 10.61], [5.7, -3.24, 10.18]], "top_of_the_easiest_route_A": [[2.73, -4.57, 20.08], [2.73, -1.49, 20.02], [5.46, -6.15, 20.09], [5.44, -3.02, 20.08], [8.15, -7.68, 20.03], [8.19, -4.57, 20.08], [8.18, -1.49, 20.02], [10.92, -6.15, 20.09], [10.9, -3.02, 20.08], [2.69, -7.68, 20.03], [3.64, -3.02, 20.58], [6.36, -7.69, 20.55], [6.38, -4.57, 20.77], [6.39, -1.48, 20.67], [9.07, -6.13, 20.8], [9.09, -3.02, 20.58], [11.82, -7.69, 20.55], [11.84, -4.57, 20.77], [0.93, -1.48, 20.67], [3.62, -6.13, 20.8], [1.3, -2.69, 22.59], [3.32, -7.82, 22.62], [2.3, -5.28, 22.69], [4.06, -2.7, 22.7], [6.01, -7.83, 22.69], [5.06, -5.27, 22.64], [6.76, -2.69, 22.59], [8.78, -7.82, 22.62], [7.76, -5.28, 22.69], [9.51, -2.7, 22.7], [11.47, -7.83, 22.69], [10.52, -5.27, 22.64], [2.68, -7.66, 12.56], [2.58, -4.58, 12.57], [2.64, -1.45, 12.62], [5.42, -6.05, 12.6], [5.36, -2.97, 12.6], [8.13, -7.58, 12.55], [8.08, -4.54, 12.55], [8.15, -1.42, 12.51], [10.91, -6.07, 12.66], [10.83, -2.95, 12.62], [3.59, -6.09, 13.16], [3.56, -3.01, 13.18], [6.33, -7.61, 13.2], [6.3, -4.52, 13.23], [6.3, -1.42, 13.15], [9.06, -6.06, 13.16], [9.01, -2.98, 13.19], [11.78, -7.63, 13.24], [11.75, -4.52, 13.28], [0.85, -1.45, 13.29], [0.87, -1.46, 15.13], [3.6, -6.09, 15.07], [3.58, -3.01, 15.07], [6.34, -7.62, 15.08], [6.32, -4.53, 15.1], [6.33, -1.45, 15.05], [9.06, -6.07, 15.07], [9.04, -3.0, 15.08], [11.79, -7.64, 15.1], [11.78, -4.54, 15.13], [4.53, -7.62, 15.69], [4.5, -4.55, 15.68], [4.52, -1.46, 15.66], [7.25, -6.08, 15.68], [7.23, -3.0, 15.67], [9.97, -7.62, 15.67], [9.96, -4.54, 15.7], [9.97, -1.47, 15.71], [12.7, -6.1, 15.7], [1.79, -3.01, 15.71], [1.8, -3.02, 17.58], [4.53, -7.64, 17.57], [4.52, -4.56, 17.58], [4.53, -1.48, 17.56], [7.25, -6.1, 17.58], [7.25, -3.01, 17.56], [9.98, -7.64, 17.56], [9.97, -4.56, 17.59], [9.98, -1.48, 17.58], [12.71, -6.11, 17.58], [2.71, -1.48, 18.13], [5.43, -6.09, 18.2], [5.45, -3.02, 18.18], [8.18, -7.65, 18.16], [8.16, -4.57, 18.19], [8.16, -1.48, 18.14], [10.88, -6.1, 18.19], [10.91, -3.03, 18.19], [2.73, -7.65, 18.16], [2.71, -4.58, 18.2], [11.28, -3.44, 1.68], [10.4, -0.87, 1.69], [12.23, -6.01, 1.66], [3.09, -3.46, 1.65], [2.18, -0.89, 1.69], [4.04, -6.03, 1.7], [5.83, -3.44, 1.68], [4.94, -0.87, 1.7], [6.77, -6.01, 1.66], [8.55, -3.46, 1.65], [7.64, -0.89, 1.69], [9.49, -6.03, 1.7], [10.38, -4.76, 3.87], [9.47, -2.18, 3.88], [11.29, -7.34, 3.89], [2.2, -4.76, 3.87], [1.3, -2.19, 3.87], [3.1, -7.32, 3.87], [4.93, -4.76, 3.88], [4.03, -2.18, 3.89], [5.84, -7.34, 3.89], [7.66, -4.76, 3.89], [6.75, -2.19, 3.88], [8.56, -7.33, 3.88], [9.46, -6.08, 6.1], [8.56, -3.5, 6.08], [7.64, -0.91, 6.07], [12.19, -6.06, 6.08], [11.29, -3.51, 6.08], [10.37, -0.92, 6.06], [4.01, -6.06, 6.07], [3.13, -3.5, 6.1], [2.2, -0.92, 6.06], [6.76, -6.06, 6.09], [5.85, -3.51, 6.1], [4.94, -0.94, 6.1], [8.59, -7.38, 8.34], [7.67, -4.84, 8.36], [6.75, -2.3, 8.34], [11.22, -7.38, 8.35], [10.34, -4.8, 8.28], [9.45, -2.23, 8.21], [3.06, -7.33, 8.24], [2.25, -4.78, 8.28], [1.31, -2.22, 8.22], [5.8, -7.38, 8.21], [4.93, -4.82, 8.34], [4.07, -2.19, 8.35], [8.68, -3.22, 10.5], [3.28, -3.3, 10.54], [13.0, -0.93, 10.28], [4.02, 0.98, 10.43], [12.09, -6.04, 10.36], [9.38, -6.01, 10.59], [3.83, -6.12, 10.58], [6.31, -1.3, 10.63], [11.38, -3.5, 10.28], [13.04, -8.68, 10.3], [6.02, -4.07, 10.5]]}, "notes_on_the_results": {"doubts": ["For Re in place of Mo, with one Mo vacancy, at the interface: its highest hop along [-111] moves 3 atoms at once, by 7.2 Å in all, in a cell only 8.2 Å wide, so its barrier may depend on that width.", "For Re in place of Mo, with one Mo vacancy, at the interface: its highest hop along [1-12] moves 3 atoms at once, by 7.2 Å in all, in a cell only 8.2 Å wide, so its barrier may depend on that width."]}, "run_times": ["search for forms and paths on the learned potential PET-MAD, 26 runs (127 to 151 atoms): 2 to 3,025 s each on 8 vCPUs (AMD EPYC, Intel Xeon).", "search for forms and paths on the learned potential PET-MAD, 2 runs (149 to 151 atoms): 4,897 to 6,026 s each on 16 vCPUs (AMD EPYC, Intel Xeon).", "force constants on the learned potential PET-MAD, from which DFT's optimiser starts, 33 runs (149 to 151 atoms): 37 to 270 s each on 8 vCPUs (AMD EPYC, Intel Xeon).", "r²SCAN relaxations of forms, paths and saddles in the DFT code, 39 runs (149 to 151 atoms): 17 to 272 s each on one H100.", "r²SCAN single point, with a search for lower electronic states, in the DFT code, 18 runs (127 to 151 atoms): 33 to 48 s each on one H100.", "PBEsol stresses of the perfect crystal, for its lattice, in the DFT code (1 atoms): 5 s on 16 vCPUs (AMD EPYC).", "PBEsol single point, with a search for lower electronic states, in the DFT code, 11 runs (127 to 151 atoms): 20 to 26 s each on one H100.", "RPBE stresses of the perfect crystal, for its lattice, in the DFT code (1 atoms): 4 s on 16 vCPUs (AMD EPYC).", "RPBE single point, with a search for lower electronic states, in the DFT code, 11 runs (127 to 151 atoms): 17 to 26 s each on one H100.", "r²SCAN relaxations of forms, paths and saddles in the DFT code, 5 runs (127 to 151 atoms): 385 to 4,343 s each on 8 vCPUs (AMD EPYC 9755).", "r²SCAN single point, with a search for lower electronic states, in the DFT code (150 atoms): 35 s on one H200.", "PBEsol single point, with a search for lower electronic states, in the DFT code, 2 runs (128 to 150 atoms): 23 to 24 s each on one H200.", "RPBE single point, with a search for lower electronic states, in the DFT code, 2 runs (128 to 150 atoms): 18 to 21 s each on one H200.", "r²SCAN single point, with a search for lower electronic states, in the DFT code (128 atoms): 265 s on 16 vCPUs (AMD EPYC)."]}